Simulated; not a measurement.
{"formula": "Cs5OCl2F", "space_group": "Cmc2_1", "property": "electric field gradients and quadrupole couplings", "method": {"name": "r²SCAN+rVV10", "program": "dft", "known_error": "In our tests on 74 crystals, 83 quadrupole couplings of various elements lay typically 10% from the measured ones, and within 25% four times in five, though small ones can be far off."}, "notes": ["The gradients are for atoms at rest. Vzz is the tensor's principal value of largest size. A coupling is the size of eQVzz/h, for the isotope's tabulated quadrupole moment Q (Stone, IAEA, INDC(NDS)-0833, 2021). A site's number counts its element's sites in the structure's order.", "The remaining notes are on the crystal's structure and ground state.", "The gap in r²SCAN+rVV10 is typically 20 to 30% too narrow, by our tests."], "caution": "Some of these results are doubtful; see the notes after them.", "structure": {"cell": {"a": 4.492, "b": 19.402, "c": 14.26}, "sites": [["Cs", "4a", 0, -0.0039, 0], ["Cs", "4a", 0, 0.1422, 0.2836], ["Cs", "4a", 0, 0.1908, 0.8952], ["Cs", "4a", 0, 0.2255, 0.6311], ["Cs", "4a", 0, 0.426, 0.2202], ["O", "4a", 0, 0.2844, 0.264], ["Cl", "4a", 0, 0.3651, 0.9773], ["Cl", "4a", 0, 0.3972, 0.5979], ["F", "4a", 0, 0.0421, 0.8231]], "relaxed_in": "r²SCAN+rVV10", "starting_structure": "a calculated one from the Alexandria database"}, "values": {"sites": {"Cs1": {"Vzz_1e21_V_per_m2": -3.95, "asymmetry": 0.3, "isotope": "133Cs", "quadrupole_coupling_size_MHz": 0.327, "highest_NQR_line_MHz": 0.069}, "Cs2": {"Vzz_1e21_V_per_m2": -9.04, "asymmetry": 0.95, "isotope": "133Cs", "quadrupole_coupling_size_MHz": 0.749, "highest_NQR_line_MHz": 0.145}, "Cs3": {"Vzz_1e21_V_per_m2": -5.62, "asymmetry": 0.1, "isotope": "133Cs", "quadrupole_coupling_size_MHz": 0.466, "highest_NQR_line_MHz": 0.1}, "Cs4": {"Vzz_1e21_V_per_m2": 10.8, "asymmetry": 0.87, "isotope": "133Cs", "quadrupole_coupling_size_MHz": 0.896, "highest_NQR_line_MHz": 0.176}, "Cs5": {"Vzz_1e21_V_per_m2": -7.02, "asymmetry": 0.44, "isotope": "133Cs", "quadrupole_coupling_size_MHz": 0.582, "highest_NQR_line_MHz": 0.122}, "O": {"Vzz_1e21_V_per_m2": -1.22, "asymmetry": 0.23, "isotope": "17O", "quadrupole_coupling_size_MHz": 0.756, "highest_NQR_line_MHz": 0.225}, "Cl1": {"Vzz_1e21_V_per_m2": 0.59, "asymmetry": 0.16, "Vzz_axis": "towards a neighbouring Cs", "isotope": "35Cl", "quadrupole_coupling_size_MHz": 1.17, "highest_NQR_line_MHz": 0.587}, "Cl2": {"Vzz_1e21_V_per_m2": 0.72, "asymmetry": 0.44, "Vzz_axis": "at 81° to its shortest bond (to Cs)", "isotope": "35Cl", "quadrupole_coupling_size_MHz": 1.41, "highest_NQR_line_MHz": 0.729}, "F": {"Vzz_1e21_V_per_m2": 0.76, "asymmetry": 0.05}}}, "ground_state": {"method": "r²SCAN+rVV10", "program": "dft", "energy_above_hull_meV_per_atom": 43, "magnetic_order": "none"}, "notes_on_the_results": {"notes": ["By Löwdin's projections, Cl1's p orbital along the axis of Vzz holds 1.81 electrons, and the two across it 1.82 each on average; Cl2's p orbital along the axis of Vzz holds 1.83 electrons, and the two across it 1.82 each on average. These counts move charge from anions to cations, so they compare only between sites with like neighbours, and to about 0.03 electron. In our tests an imbalance of under 0.2 electron followed the gradient poorly.", "Where the asymmetry is near 1, Vzz's sign and axis say little."]}, "run_times": {"this_property": ["r²SCAN+rVV10 single point with electric field gradients (18 atoms, 80 k-points): 14 s on 16 vCPUs (AMD EPYC).", "r²SCAN+rVV10 single point (18 atoms, 80 k-points): 25 s on 16 vCPUs (Intel Xeon).", "Together these used 10 vCPU-minutes."]}}